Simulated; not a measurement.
{"formula": "Zr2Rh2Cu2InAl", "space_group": "P-4m2", "property": "electric field gradients and quadrupole couplings", "method": {"name": "r²SCAN", "program": "dft", "known_error": "In our tests on 74 crystals, 83 quadrupole couplings of various elements lay typically 10% from the measured ones, and within 25% four times in five, though small ones can be far off."}, "notes": ["The gradients are for atoms at rest. Vzz is the tensor's principal value of largest size. A coupling is the size of eQVzz/h, for the isotope's tabulated quadrupole moment Q (Stone, IAEA, INDC(NDS)-0833, 2021). A site's number counts its element's sites in the structure's order.", "Spin–orbit coupling is left out, which can move the gradients at and beside In. In our tests it moved some heavy elements' by next to nothing, and Bi's in Bi₂Se₃ by over half."], "caution": "Some of these results are doubtful; see the notes after them.", "structure": {"cell": {"a": 4.482, "c": 6.411}, "sites": [["Zr", "1a", 0, 0, 0], ["Zr", "1c", 0.5, 0.5, 0.5], ["Rh", "2g", 0, 0.5, 0.2673], ["Cu", "2g", 0, 0.5, 0.7343], ["In", "1b", 0.5, 0.5, 0], ["Al", "1d", 0, 0, 0.5]], "relaxed_in": "r²SCAN", "starting_structure": "a calculated one from the Open Quantum Materials Database"}, "values": {"sites": {"Zr1": {"Vzz_1e21_V_per_m2": -1.59, "asymmetry": 0.0, "isotope": "91Zr", "quadrupole_coupling_size_MHz": 6.77, "highest_NQR_line_MHz": 2.03}, "Zr2": {"Vzz_1e21_V_per_m2": 2.86, "asymmetry": 0.0, "isotope": "91Zr", "quadrupole_coupling_size_MHz": 12.2, "highest_NQR_line_MHz": 3.65}, "Rh": {"Vzz_1e21_V_per_m2": -1.12, "asymmetry": 0.35}, "Cu": {"Vzz_1e21_V_per_m2": 0.77, "asymmetry": 0.18, "Vzz_axis": "at right angles to c", "isotope": "63Cu", "quadrupole_coupling_size_MHz": 4.08, "highest_NQR_line_MHz": 2.05}, "In": {"Vzz_1e21_V_per_m2": 0.22, "asymmetry": 0.0, "isotope": "115In", "quadrupole_coupling_size_MHz": 4.2, "highest_NQR_line_MHz": 0.699}, "Al": {"Vzz_1e21_V_per_m2": 0.17, "asymmetry": 0.0, "isotope": "27Al", "quadrupole_coupling_size_MHz": 0.593, "highest_NQR_line_MHz": 0.178}}}, "ground_state": {"method": "r²SCAN", "program": "dft", "energy_above_hull_meV_per_atom": 72, "magnetic_order": "none"}, "notes_on_the_results": {"notes": ["By Löwdin's projections, Cu's d orbitals hold 9.69 electrons, and dxy + dx²−y² − (dxz + dyz)/2 − dz² is 0.00, with z along the axis of Vzz. These counts move charge from anions to cations, so they compare only between sites with like neighbours, and to about 0.03 electron. A positive imbalance makes Vzz more positive, but uneven p orbitals, which aren't counted, often outweigh it.", "At Zr1, Zr2, Rh, In and Al, a coarser mesh of k-points may change the gradient by up to a quarter, or by 0.04 × 10²¹ V/m² where it is small."]}, "run_times": {"this_property": ["r²SCAN single point with electric field gradients (8 atoms, 2,916 k-points): 20 s on 16 vCPUs (AMD EPYC).", "r²SCAN single point with electric field gradients (8 atoms, 1,372 k-points): 45 s on 4 vCPUs (AMD EPYC).", "r²SCAN single point (8 atoms, 640 k-points): 37 s on 4 vCPUs (AMD EPYC).", "Together these used 11 vCPU-minutes."]}}